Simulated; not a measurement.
{"material": "amorphous SiO₂/largely crystalline HfO₂ with an oxide layer of 75% Nb and 25% Th", "family": "dipole layers between amorphous silica and largely crystalline hafnia", "design": {"dopant": "Nb", "codopant": "Th", "share": 25}, "added_cations_1e14_per_cm2": {"Nb": 5.44, "Th": 1.81}, "method": "Learned potentials made this structure. NEP89 quenched the two films, and PET-MAD relaxed them, and then, with every mass set to 25 u, melted the middle of the stack at 5000 K, held it at 3200 K for 4.5 ps, cooled it to 1400 K in 9 ps and then to 100 K, and relaxed it. r²SCAN at 500 eV (PAW, Γ point, dipole correction) then relaxed it for up to 12 steps, towards 0.12 eV/Å. Atoms tagged 0 stayed where the potentials put them, and those tagged 2 moved as one body. The undoped stacks' and crystalline oxides' values were calculated beforehand in the DFT code, with the same PAW files. A threshold shift is the vacuum step of a blank, which is the same stack with a layer of HfO₂, less this stack's.", "check_against_measurements": "This method missed its check: for six elements, differences between mean shifts were 0.32 V off, where 0.25 was allowed and predicting no change gives 0.44. That supports a large change's direction, and not its size. The other quantities are unchecked. No measured shift was compared for Nb. No measured shift was compared for Th.", "limits": "There is no silicon channel, gate metal or fixed charge, and the layer was put at the interface by hand. The potentials have no explicit long-range electrostatics. PET-MAD's energies favour large dipoles more than r²SCAN's do, so it probably exaggerates differences between layers. The slab's free faces can set its gap. The melt's height is fixed by an assumed volume for each oxide, which the added thickness mostly repeats.", "note": "This is one small glass. Its step scatters from glass to glass by 0.6 to 1.2 V, depending on the layer, so only the mean of many is a prediction. A state's shares are as the DFT code divides it among the atoms, and another division would give other shares.", "zero_of_the_shifts": "The blank only adds HfO₂ to HfO₂, which should shift nothing, yet its vacuum step lies 0.26 ± 0.05 V from that of the stack with no layer, for an unknown cause. So the zero of these shifts is unsure by about that much, and those from the blank were mostly more negative than the measured ones. This layer's mean shift is negative from the blank and positive from the stack with no layer, so the calculation doesn't show which way it moves a threshold.", "threshold_shift_of_all_cells_V": {"mean": -0.131, "standard_error": 0.058, "cells": 126, "mean_from_the_stack_with_no_layer": 0.15}, "r2SCAN": {"vacuum_step_hafnia_less_silica_eV": -1.935, "slab_gap_eV": 3.656, "highest_filled_state_shares": {"O": 0.96, "Si": 0.03, "Hf": 0.01, "Th": 0.0, "Nb": 0.0}, "lowest_empty_state_shares": {"O": 0.33, "Si": 0.0, "Hf": 0.07, "Th": 0.04, "Nb": 0.56}, "threshold_shift_V": 0.645, "largest_force_left_eV_per_angstrom": 0.115, "dopants": {"Nb": {"effective_coordination_number": 4.28, "oxygen_bond_angstrom": 1.9, "share_of_its_oxygens_on_Si": 0.12, "share_of_its_oxygens_on_Hf": 0.58}, "Th": {"effective_coordination_number": 6.79, "oxygen_bond_angstrom": 2.419, "share_of_its_oxygens_on_Si": 0.25, "share_of_its_oxygens_on_Hf": 0.44}}, "Si_O_Si_bridges": 44, "oxygens_on_one_Si": 8, "O_O_bonds": 0}, "structure_from_the_learned_potentials": {"cell_angstrom": [10.5, 10.5, 30.0], "elements": "O Si O Si O O O Si Si Si Si O O O O O O O Si O O O O O O O O Si Si O O O Si Si Si Si O O O O O Si O Si Si O O Si O O O Si Si Si O O Si O O O O O O O O O O Si Si O O Si O O O Hf Hf O O O O Hf Hf O O Hf O O O Hf Hf O Hf O O O O O O Hf Hf Hf O Hf Hf O O O O O O O O O Hf Hf Hf O O O O Hf Hf O O O Hf O O Hf O Hf Hf O Hf O O O O Hf O O O O Th O O O O O O Nb Nb Nb O O Nb Nb O O O Nb O O O O O O Th O O", "tags": "000111001000100001110011001000101100001100001110000111111100111110111110122111221122221221111121112222111211111111122221222222111121212122122222111111111111111111111111111", "positions_angstrom": [[5.39, 8.342, 5.904], [2.246, 3.444, 5.988], [2.34, 6.485, 7.972], [3.763, 7.974, 11.228], [8.874, 4.798, 10.724], [5.883, 10.238, 13.394], [1.194, 2.421, 5.27], [0.856, 8.887, 6.486], [7.41, 4.464, 10.076], [4.861, 2.137, 6.602], [2.404, 6.354, 6.343], [0.125, 1.775, 7.595], [9.69, 9.254, 10.409], [1.341, 10.381, 6.049], [5.27, 7.155, 8.219], [6.27, 3.005, 6.614], [5.158, 4.375, 8.462], [3.967, 3.207, 10.681], [0.46, 1.66, 11.346], [4.124, 6.511, 11.754], [3.773, 2.955, 5.695], [7.704, 4.504, 8.498], [6.054, 1.66, 15.083], [2.763, 4.099, 12.97], [3.962, 6.274, 5.974], [1.108, 8.76, 8.084], [2.458, 7.999, 10.245], [6.443, 4.4, 7.467], [5.823, 9.786, 6.517], [7.312, 9.922, 5.928], [7.454, 0.14, 10.43], [1.628, 7.661, 5.748], [4.085, 3.42, 12.327], [8.111, 0.928, 11.693], [0.986, 2.712, 8.575], [5.941, 8.342, 9.075], [6.418, 5.698, 6.475], [5.719, 9.681, 8.146], [0.755, 0.154, 11.934], [10.364, 8.111, 12.757], [4.353, 1.982, 8.153], [0.433, 1.247, 6.092], [5.031, 0.62, 6.044], [8.786, 10.09, 6.481], [10.086, 9.508, 11.98], [5.088, 8.534, 10.433], [3.646, 8.939, 12.58], [1.553, 7.498, 8.985], [9.752, 8.802, 6.218], [9.444, 0.815, 5.629], [1.853, 4.984, 5.652], [1.151, 4.303, 12.816], [10.377, 5.166, 10.19], [4.821, 8.993, 13.718], [9.346, 1.771, 11.053], [0.691, 2.76, 12.513], [5.808, 1.369, 13.483], [6.483, 3.038, 10.129], [0.121, 3.906, 9.222], [8.699, 10.322, 8.097], [7.533, 8.25, 9.322], [6.523, 5.672, 10.642], [5.342, 4.267, 12.894], [0.246, 6.601, 9.485], [1.319, 1.857, 9.956], [2.088, 3.343, 7.586], [0.852, 5.167, 11.478], [8.38, 9.632, 9.526], [4.956, 3.048, 9.387], [10.215, 2.869, 16.188], [7.105, 1.808, 12.606], [5.295, 6.881, 6.617], [8.776, 5.668, 15.657], [7.747, 0.533, 24.726], [7.418, 9.283, 22.913], [2.287, 5.755, 20.42], [7.514, 3.686, 19.489], [7.49, 7.929, 17.306], [10.187, 0.538, 24.675], [4.89, 9.29, 22.716], [3.421, 9.844, 19.226], [5.156, 5.756, 20.574], [1.056, 4.033, 23.201], [2.496, 4.032, 24.728], [4.937, 7.538, 24.675], [8.892, 5.784, 24.301], [3.666, 7.244, 20.716], [7.746, 4.033, 24.73], [2.169, 2.283, 22.914], [0.701, 2.233, 20.18], [5.947, 6.064, 12.465], [1.914, 9.684, 16.42], [7.525, 7.744, 19.41], [8.439, 9.69, 19.645], [2.497, 0.532, 24.727], [6.461, 5.873, 19.013], [0.306, 8.622, 18.658], [5.697, 0.018, 17.381], [7.419, 2.285, 22.914], [3.641, 5.783, 24.302], [3.642, 9.282, 24.301], [6.306, 4.035, 23.203], [3.615, 4.337, 21.084], [9.909, 5.77, 20.379], [6.843, 0.465, 19.147], [2.169, 9.283, 22.913], [0.957, 7.346, 21.058], [6.2, 7.466, 21.102], [2.616, 2.158, 19.94], [0.904, 4.231, 21.042], [0.274, 1.022, 18.526], [6.053, 3.898, 20.968], [4.396, 1.923, 12.943], [8.924, 6.126, 18.507], [4.416, 2.49, 20.648], [1.055, 0.534, 23.202], [8.892, 2.284, 24.303], [10.187, 4.039, 24.672], [10.141, 2.29, 22.717], [8.956, 7.51, 20.796], [7.747, 7.533, 24.727], [1.056, 7.534, 23.199], [8.892, 9.283, 24.302], [2.496, 7.532, 24.726], [10.14, 9.293, 22.716], [10.14, 5.792, 22.716], [4.546, 9.088, 20.609], [0.228, 7.317, 15.926], [0.675, 0.411, 21.076], [3.756, 9.694, 17.227], [2.169, 5.782, 22.913], [10.238, 9.158, 20.51], [6.306, 7.534, 23.202], [10.04, 3.459, 18.738], [6.306, 0.533, 23.201], [8.57, 4.496, 20.869], [7.419, 5.783, 22.915], [10.188, 7.538, 24.672], [5.618, 0.6, 20.907], [3.642, 2.282, 24.303], [4.891, 2.289, 22.719], [4.936, 4.037, 24.674], [4.937, 0.535, 24.674], [4.89, 5.792, 22.718], [7.238, 9.698, 15.76], [5.834, 6.02, 16.196], [8.788, 10.276, 12.669], [9.498, 10.186, 16.346], [0.407, 5.136, 14.032], [3.943, 7.662, 17.401], [2.496, 5.45, 16.291], [4.08, 5.842, 17.104], [5.221, 2.141, 16.832], [7.509, 5.845, 16.995], [7.726, 1.174, 17.273], [5.639, 2.335, 18.887], [9.493, 1.95, 17.582], [0.307, 8.954, 16.833], [7.584, 3.974, 17.464], [8.085, 6.153, 13.019], [5.992, 9.058, 19.284], [9.443, 6.842, 13.943], [3.8, 5.398, 18.928], [4.667, 3.847, 16.744], [1.017, 5.72, 18.9], [3.633, 1.334, 16.814], [4.567, 9.316, 15.289], [8.237, 1.872, 19.69], [0.346, 5.058, 16.752], [8.456, 8.204, 14.698], [5.763, 7.694, 13.664]]}, "structure_after_r2SCAN": {"cell_angstrom": [10.5, 10.5, 30.0], "elements": "O Si O Si O O O Si Si Si Si O O O O O O O Si O O O O O O O O Si Si O O O Si Si Si Si O O O O O Si O Si Si O O Si O O O Si Si Si O O Si O O O O O O O O O O Si Si O O Si O O O Hf Hf O O O O Hf Hf O O Hf O O O Hf Hf O Hf O O O O O O Hf Hf Hf O Hf Hf O O O O O O O O O Hf Hf Hf O O O O Hf Hf O O O Hf O O Hf O Hf Hf O Hf O O O O Hf O O O O Th O O O O O O Nb Nb Nb O O Nb Nb O O O Nb O O O O O O Th O O", "tags": "000111001000100001110011001000101100001100001110000111111100111110111110122111221122221221111121112222111211111111122221222222111121212122122222111111111111111111111111111", "positions_angstrom": [[5.39, 8.342, 5.904], [2.246, 3.444, 5.988], [2.34, 6.485, 7.972], [3.773, 7.894, 11.18], [8.885, 4.753, 10.719], [5.856, 10.177, 13.153], [1.194, 2.421, 5.27], [0.856, 8.887, 6.486], [7.42, 4.422, 10.069], [4.861, 2.137, 6.602], [2.404, 6.354, 6.343], [0.125, 1.775, 7.595], [9.709, 9.196, 10.362], [1.341, 10.381, 6.049], [5.27, 7.155, 8.219], [6.27, 3.005, 6.614], [5.158, 4.375, 8.462], [3.96, 3.243, 10.633], [0.521, 1.573, 11.296], [4.162, 6.449, 11.732], [3.773, 2.955, 5.695], [7.704, 4.504, 8.498], [6.035, 1.488, 14.924], [2.803, 4.071, 12.933], [3.962, 6.274, 5.974], [1.108, 8.76, 8.084], [2.463, 7.963, 10.232], [6.443, 4.4, 7.467], [5.823, 9.786, 6.517], [7.312, 9.922, 5.928], [7.479, 0.09, 10.419], [1.628, 7.661, 5.748], [4.115, 3.4, 12.268], [8.173, 0.862, 11.662], [0.986, 2.712, 8.575], [5.941, 8.342, 9.075], [6.418, 5.698, 6.475], [5.719, 9.681, 8.146], [0.814, 0.064, 11.873], [10.447, 8.021, 12.661], [4.353, 1.982, 8.153], [0.433, 1.247, 6.092], [5.031, 0.62, 6.044], [8.786, 10.09, 6.481], [10.138, 9.43, 11.922], [5.098, 8.506, 10.435], [3.597, 8.845, 12.518], [1.553, 7.498, 8.985], [9.752, 8.802, 6.218], [9.444, 0.815, 5.629], [1.853, 4.984, 5.652], [1.198, 4.208, 12.738], [10.375, 5.161, 10.177], [4.83, 8.94, 13.55], [9.408, 1.694, 11.023], [0.776, 2.663, 12.46], [5.813, 1.296, 13.322], [6.483, 3.007, 10.108], [0.121, 3.906, 9.222], [8.699, 10.322, 8.097], [7.534, 8.222, 9.298], [6.536, 5.642, 10.62], [5.387, 4.204, 12.867], [0.243, 6.602, 9.49], [1.363, 1.833, 9.919], [2.088, 3.343, 7.586], [0.874, 5.128, 11.45], [8.393, 9.591, 9.5], [4.959, 3.04, 9.364], [10.14, 2.53, 15.872], [7.16, 1.757, 12.543], [5.295, 6.881, 6.617], [8.727, 5.441, 15.42], [7.692, 0.166, 24.426], [7.364, 8.916, 22.612], [2.246, 5.422, 20.125], [7.506, 3.335, 19.179], [7.433, 7.594, 17.017], [10.133, 0.171, 24.375], [4.835, 8.923, 22.416], [3.361, 9.504, 18.989], [5.122, 5.402, 20.262], [1.002, 3.666, 22.901], [2.441, 3.665, 24.428], [4.882, 7.171, 24.374], [8.838, 5.417, 24.001], [3.632, 6.901, 20.469], [7.692, 3.666, 24.43], [2.115, 1.916, 22.613], [0.65, 1.876, 19.862], [5.989, 6.004, 12.438], [1.853, 9.41, 16.156], [7.492, 7.387, 19.126], [8.408, 9.329, 19.331], [2.442, 0.166, 24.427], [6.389, 5.545, 18.672], [0.292, 8.313, 18.357], [5.622, -0.25, 17.194], [7.364, 1.918, 22.614], [3.586, 5.416, 24.002], [3.587, 8.915, 24.001], [6.252, 3.668, 22.902], [3.585, 3.987, 20.744], [9.862, 5.424, 20.1], [6.819, 0.116, 18.906], [2.114, 8.916, 22.613], [0.914, 7.005, 20.765], [6.173, 7.093, 20.804], [2.577, 1.803, 19.667], [0.867, 3.879, 20.745], [0.284, 0.678, 18.234], [6.031, 3.565, 20.68], [4.41, 1.874, 12.803], [8.862, 5.784, 18.255], [4.372, 2.145, 20.368], [1.001, 0.167, 22.902], [8.838, 1.917, 24.003], [10.133, 3.672, 24.371], [10.087, 1.924, 22.417], [8.916, 7.172, 20.518], [7.693, 7.166, 24.427], [1.002, 7.167, 22.899], [8.837, 8.916, 24.002], [2.442, 7.165, 24.425], [10.086, 8.926, 22.416], [10.085, 5.425, 22.416], [4.517, 8.718, 20.32], [0.248, 7.02, 15.719], [0.616, 0.057, 20.784], [3.687, 9.429, 16.999], [2.114, 5.415, 22.613], [10.204, 8.807, 20.215], [6.251, 7.167, 22.901], [10.02, 3.093, 18.414], [6.251, 0.166, 22.901], [8.541, 4.129, 20.575], [7.364, 5.416, 22.615], [10.133, 7.172, 24.372], [5.59, 0.231, 20.638], [3.587, 1.916, 24.003], [4.837, 1.922, 22.419], [4.882, 3.671, 24.374], [4.883, 0.168, 24.373], [4.835, 5.425, 22.418], [7.186, 9.447, 15.526], [5.752, 5.709, 15.82], [8.845, 10.196, 12.634], [9.488, 10.058, 16.157], [0.394, 4.968, 13.946], [3.85, 7.385, 17.01], [2.445, 5.07, 16.009], [4.004, 5.544, 16.795], [5.163, 1.848, 16.65], [7.394, 5.534, 16.693], [7.64, 0.866, 17.015], [5.628, 2.013, 18.668], [9.463, 1.551, 17.244], [0.244, 8.705, 16.556], [7.56, 3.666, 17.155], [8.118, 6.119, 12.908], [5.952, 8.693, 18.988], [9.551, 6.695, 13.804], [3.748, 5.164, 18.638], [4.671, 3.576, 16.624], [0.965, 5.382, 18.624], [3.558, 1.075, 16.6], [4.582, 9.243, 15.107], [8.241, 1.524, 19.396], [0.248, 4.72, 16.527], [8.638, 8.069, 14.637], [5.88, 7.715, 13.566]]}, "run_times": ["melt and quench of 2 cells with the learned potential PET-MAD, 64 runs (171 atoms): 2,318 to 5,538 s each on 4 vCPUs (AMD EPYC, Intel Xeon).", "r²SCAN relaxation, 128 runs (171 atoms): 137 to 704 s each on 16 vCPUs (AMD EPYC, Intel Xeon).", "HSE06 single point, 4 runs (171 atoms): 494 to 1,164 s each on 16 vCPUs (AMD EPYC, Intel Xeon)."]}